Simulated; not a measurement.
{"property": "binding of a point defect to a dislocation", "host": "Si", "host_structure": "diamond-cubic", "dislocation": "30° Shockley partial", "burgers_vector": "1/6⟨112⟩, 2.22 Å long", "line": "⟨110⟩", "glide_plane": "{111}", "form": "glide set, with its core atoms paired along the line", "defect": "interstitial Ge", "series": ["Interstitials at the 30° Shockley partial in Si, by defect", "Interstitial Ge at the dislocations of Si, by dislocation", "Interstitial Ge at the 30° Shockley partial in diamond-cubic elements, by host"], "definition": "The defect's energy in the perfect crystal less that at its best place found at the core, each over the same cell without it, so that a positive value means attraction. The defect is defined by the atoms added and removed, and may take any shape. The main value has the Fermi level at the middle of each method's own gap, and on each side the charge that HSE06 makes stable there, among those found. The cores' own bands keep their filling.", "cell": "A periodic cell of 576 atoms, 15.4 Å long along the line, has two straight dislocations of opposite sign, joined by a ribbon of intrinsic stacking fault. Each lies 18 Å from the nearest other, and the cell was strained to cancel its mean stress, except along the line. One dislocation takes the defect.", "method": "Plane-wave PAW DFT in our DFT code, at 0 K, with no vibrations or spin–orbit coupling. Every run has a cutoff of 330 eV (the middle of its fade, and below the program's default for many elements) and Gaussian smearing of 0.01 eV. r²SCAN relaxed the structures, at its own lattice. The values in HSE06 and a dielectric-dependent r²SCAN hybrid (8.5% exact exchange, which is 1/ε∞ in r²SCAN) are single points on those. Each supercell's energy follows our DFT code's search for lower electronic states, magnetic ones included. The reference is a perfect supercell of 576 atoms with the same length along the line. Forces are under 0.02 eV/Å, at the k-point (¼, ¼, ¼). Charged cells have Kumagai and Oba's correction, with r²SCAN's static permittivity (a mean of 11.7), and the two cells are aligned by the potential at the atoms farthest from the cores. A charge counts only where our own test finds its carriers bound to the defect, and not spread through the cell or along a core. A carrier that only a hybrid's own relaxation would trap is missed.", "search": "At the core the learned potential PET-MAD made 96 relaxations, from unlike hollows and other places and from random leaps. At each charge of the main search another learned potential relaxed 76 starts. In 88 more in all, the interstitial had changed places with a near atom. DFT relaxed 14 structures: the lowest of those, and at other charges its own lowest. The perfect crystal was searched likewise, with 27 in DFT.", "known_errors": "This kind of calculation missed its small check against measurements. In Si, r²SCAN binds neutral O 44% and neutral B 90% more strongly than measured, and neutral Au 53% more weakly, though measurements average over sites. A weaker check of sites, mostly against images of nitride alloys, passed with 9 of 10: in eight cases in GaN, AlN and diamond (four from one experiment) r²SCAN puts the solute on the observed side of the core, as its size alone would, and in GaN it picks the dislocation that gathers more Al, but not the one that gathers more Mg. Binding energies in other hosts, and the charge levels, are unchecked. In 15 repeats, a cell with 1.8 times the atoms changed r²SCAN's binding by 0.025 eV (3%) on average, and by up to 0.08 eV (20%) for a charged dopant in GaAs. In 5, a longer line changed it by 0.016 eV (1%) on average. In 29 random cases, two searches from different seeds, one twice as wide and neither with exchanges of atoms, gave main values within 0.05 eV in 25. For a vacancy and an interstitial in SiC they differed by 0.6 and 0.7 eV (19 and 66%). In 6 cases the energy at some charge differed by over 0.1 eV, so the other charges and the levels are less sure. On 67 bindings in 14 semiconductors, r²SCAN in VASP differed by 0.024 eV (2%) on average, and at most by 0.18 eV (43%), for Cu in InP. That leaves out five in which VASP ended in another spin state, and those in which it gave no value. In 58 tests of r²SCAN, PBEsol and RPBE on small cells, these settings gave forces within 0.5% of those at 600 eV with the default cores.", "charge": {"at_the_core": 0, "in_the_perfect_crystal": 2}, "binding_energy_eV": {"r²SCAN": 1.7, "HSE06": 1.64, "dielectric-dependent r²SCAN hybrid": 1.69}, "agreement": "All find attraction. They span 0.06 eV, or 4% of their mean size.", "by_charge": {"+2": {"r²SCAN at the core": "leaves holes in a band", "r²SCAN in the perfect crystal": "5 Si at 2.40–2.81 Å, 0.0 μB"}, "+1": {"r²SCAN at the core": "9 Si at 2.66–3.28 Å, 1.0 μB", "r²SCAN in the perfect crystal": "4 Si at 2.39–2.43 Å, 1.0 μB", "binding_eV": {"r²SCAN": 1.68, "HSE06": 1.8}}, "0": {"r²SCAN at the core": "7 Si at 2.54–3.02 Å, 0.0 μB", "r²SCAN in the perfect crystal": "7 Si at 2.37–2.89 Å, 0.0 μB", "binding_eV": {"r²SCAN": 1.81, "HSE06": 1.75}}, "−1": {"r²SCAN at the core": "not calculated", "r²SCAN in the perfect crystal": "5 Si at 2.33–2.83 Å, 1.0 μB"}, "−2": {"r²SCAN at the core": "leaves electrons in a band", "r²SCAN in the perfect crystal": "4 Si at 2.39–2.40 Å, 0.0 μB, and metastable, as freeing carriers to a band gains 0.23 eV"}}, "charge_levels": {"about": "Transitions between the charges that count, in eV above the perfect crystal's valence edge, so with no shallow, hydrogen-like ones. HSE06 has only the charges that r²SCAN makes stable, or nearly so, in or near its gap, at the core or in the crystal. The core's are given only within the window in which the clean core stays neutral, as judged by the clean array's bands and by opening a bond to trap two carriers.", "r²SCAN": {"crystal's_gap": 0.77, "in_the_perfect_crystal": {"+2/0": 0.44}, "window": [0.14, 0.73], "at_the_core": {"+1/0": 0.3}, "binding_eV_with_the_Fermi_level_at_the_window's_ends": [1.37, 1.81]}, "HSE06": {"crystal's_gap": 1.15, "in_the_perfect_crystal": {"+2/0": 0.63}, "window": [0.16, 1.11], "at_the_core": {"+1/0": 0.57}, "binding_eV_with_the_Fermi_level_at_the_window's_ends": [1.22, 1.75]}}, "by_place": {"about": "r²SCAN's binding at each unlike place that it relaxed, with the charge 0 there and in the perfect crystal.", "columns": ["x from the core's middle (Å)", "y", "the clean site's volume (% over the crystal's)", "nearest atoms", "binding (eV)"], "rows": [[0.6, 0.7, 3.7, "7 Si at 2.54–3.02 Å", 1.81], [-0.1, -2.0, 5.0, "4 Si at 2.32–2.86 Å", 1.8], [-0.6, -3.3, 4.1, "5 Si at 2.40–2.78 Å", 1.65], [3.0, -3.4, 2.3, "4 Si at 2.40–2.44 Å", 1.63], [-0.5, -3.2, 3.1, "4 Si at 2.37–2.48 Å", 1.5]]}, "structures_in_r²SCAN": {"about": "Of the main states. Atoms are given in Å from the guest, with z along the line, and at the core y normal to {111}. The crystal's nearest neighbours are 2.36 Å apart. An interstitial's clean site is the six nearest atoms of the clean cell. A Löwdin charge depends on its basis, and suits only a comparison of the two places.", "clean_core": {"period_ang": 7.7, "in_7.70_ang_of_line": {"rings_of_3_4_5_or_7_atoms": {"5": 3}, "atoms_without_their_four_usual_neighbours": {}}, "shortest_and_longest_bonds_ang": {"Si–Si": [2.31, 2.46]}, "least_and_greatest_bond_angle_deg": [90, 126]}, "at_the_core": {"ang_from_the_core's_middle": 0.9, "side": "the extra half-plane's (compressed)", "clean_site's_Voronoi_volume_percent_over_the_crystal's": 3.7, "electron's_potential_energy_at_the_clean_site_over_the_far_atoms'_eV": -0.05, "nearest_atoms": "7 Si at 2.54–3.02 Å", "host_atoms_that_moved_over_0.3_bonds": 0, "Lowdin_charge_e": -0.07, "moment_added_to_the_cell_muB": 0.0, "atoms": ["Ge 0.00 0.00 0.00", "Si 2.54 0.03 0.04", "Si 1.41 -0.94 2.00", "Si -0.56 0.06 -2.59", "Si 1.47 -0.96 -2.01", "Si -0.47 2.28 -1.67", "Si -2.43 -0.87 -1.42", "Si -0.52 0.09 2.97", "Si -0.50 2.34 2.24", "Si -1.59 3.06 0.29", "Si -3.57 -0.07 0.54", "Si 2.80 2.35 0.13", "Si -2.58 -0.88 2.55", "Si 1.18 -3.24 1.47", "Si 1.71 3.10 -1.79", "Si -2.26 -3.18 -0.93", "Si 1.69 3.12 2.07", "Si -1.09 -3.94 1.07", "Si 1.17 -3.27 -2.42"]}, "in_the_perfect_crystal": {"nearest_atoms": "5 Si at 2.40–2.81 Å", "host_atoms_that_moved_over_0.3_bonds": 1, "Lowdin_charge_e": -0.04, "moment_added_to_the_cell_muB": 0.0, "charge_correction_eV": 0.24, "atoms": ["Ge 0.00 0.00 0.00", "Si 1.12 -0.87 -1.93", "Si -0.03 2.39 0.06", "Si -2.33 -0.82 -0.01", "Si 1.18 -0.82 2.01", "Si -1.14 -1.63 1.99", "Si -0.03 -0.04 -3.81", "Si -1.15 3.11 -1.88", "Si 2.21 3.11 0.06", "Si 3.32 -0.04 -1.88", "Si 1.09 -3.21 -1.88", "Si -1.15 3.12 1.99", "Si -3.43 -0.01 -1.95", "Si 3.41 -0.02 1.99", "Si -0.01 -0.02 3.96", "Si -3.42 -0.02 1.99", "Si -2.29 -3.24 0.03", "Si 1.12 -3.24 1.99"]}}, "run_times": ["r²SCAN relaxation of the host alone in the dipole's cell, with a search for lower electronic states, in our DFT code (576 atoms): 293 s on 32 vCPUs (AMD EPYC).", "a search of a defect's sites and shapes, with the learned potential PET-MAD, 2 runs (576 atoms): 494 to 622 s each on 16 vCPUs (AMD EPYC).", "r²SCAN relaxation of the defect in the dipole's cell, with a search for lower electronic states, in our DFT code, 14 runs (577 atoms): 28 to 136 s each on one H100.", "relaxations with a learned potential, and not DFT, 15 runs (577 atoms): 6 to 20 s each on one shared H100.", "HSE06 single point of the defect in the dipole's cell, with a search for lower electronic states, in our DFT code, 2 runs (577 atoms): 49 s each on one H100.", "HSE06 single point of the host alone in the dipole's cell, with a search for lower electronic states, in our DFT code (576 atoms): 46 s on one H100.", "r²SCAN relaxation of carriers that the clean core traps, in the dipole's cell, with a search for lower electronic states, in our DFT code, 2 runs (576 atoms): 335 to 360 s each on 32 vCPUs (AMD EPYC).", "dielectric-dependent r²SCAN hybrid single point of the defect in the dipole's cell, with a search for lower electronic states, in our DFT code (577 atoms): 63 s on one H100.", "dielectric-dependent r²SCAN hybrid single point of the host alone in the dipole's cell, with a search for lower electronic states, in our DFT code (576 atoms): 57 s on one H200.", "r²SCAN relaxation of the host alone in the perfect supercell, with a search for lower electronic states, in our DFT code (576 atoms): 321 s on 32 vCPUs (AMD EPYC).", "r²SCAN relaxation of the defect in the perfect supercell, with a search for lower electronic states, in our DFT code, 27 runs (577 atoms): 28 to 135 s each on one H100.", "HSE06 single point of the defect in the perfect supercell, with a search for lower electronic states, in our DFT code, 5 runs (577 atoms): 47 to 461 s each on one H100.", "HSE06 single point of the host alone in the perfect supercell, with a search for lower electronic states, in our DFT code (576 atoms): 47 s on one H100.", "dielectric-dependent r²SCAN hybrid single point of the defect in the perfect supercell, with a search for lower electronic states, in our DFT code (577 atoms): 61 s on one H100.", "dielectric-dependent r²SCAN hybrid single point of the host alone in the perfect supercell, with a search for lower electronic states, in our DFT code (576 atoms): 56 s on one H200."]}